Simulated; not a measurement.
{"formula": "MoGe2", "space_group": "I4/mmm", "property": "Raman spectrum", "method": {"name": "harmonic modes at Γ, from force constants by perturbation theory in r²SCAN", "program": "The DFT code, with our own scripts for the modes and their symmetries", "known_error": "In our tests on 8 metals, half of 23 measured Raman lines were met within 2.1%, but three were 13 to 15% off."}, "notes": ["Only a few kinds of bond are examined in naming a mode's motion, so it may also stretch others.", "The lines' areas aren't calculated.", "The k-points can move a metal's low modes far: in our tests a denser mesh raised one by half in one metal, and made a large imaginary one real in another.", "The remaining notes are on the crystal's structure and ground state.", "A real form can lie above another if it is made at high pressure or temperature. DFT can also misrank two forms, as r²SCAN puts rutile above anatase, and hcp Co above bcc."], "caution": "Some of these results are doubtful; see the notes after them.", "values": {"lines_allowed_by_symmetry": 2, "strongest_line_cm-1": null, "strongest_line_percent_of_area": null, "strongest_line_efficiency_1e-9_per_cm_per_sr": null, "total_efficiency_1e-9_per_cm_per_sr": null, "lines": [{"frequency_cm-1": 189, "symmetry": "Eg", "kinetic_energy_and_motion": "Ge 100%; stretches Ge–Ge"}, {"frequency_cm-1": 265, "symmetry": "A1g", "kinetic_energy_and_motion": "Ge 100%; stretches Ge–Ge"}], "optical_modes_by_where_symmetry_allows_them": {"Raman": "A1g + Eg", "infrared": "A2u + Eu"}}, "structure": {"cell": {"a": 3.319, "c": 8.192}, "sites": [["Mo", "2a", 0, 0, 0], ["Ge", "4e", 0, 0, 0.3384]], "relaxed_in": "r²SCAN", "starting_structure": "a calculated one from the Materials Project"}, "ground_state": {"method": "r²SCAN", "program": "dft", "energy_above_hull_meV_per_atom": 47, "magnetic_order": "none"}, "notes_on_the_results": {"notes": ["In r²SCAN the crystal has no gap, so any laser would be in resonance.", "A separate calculation of its harmonic spectrum, by frozen waves, found no imaginary mode at its own wavevectors.", "The remaining notes are on the crystal's structure and ground state.", "The crystal lies 47 meV per atom above another structure of this formula, a measured one (COD 1528384) in space group Pnma."]}, "run_times": {"this_property": ["r²SCAN DFPT Γ-point phonons with their ground state (3 atoms, 4,608 k-points): 2.1 min on 16 vCPUs (Intel Xeon)."]}}